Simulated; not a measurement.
{"formula": "CdPd2PtO6", "space_group": "Cmmm", "property": "plasma frequency and Fermi velocity", "method": {"name": "r²SCAN", "program": "The DFT code and BoltzTraP2 26.3.1", "known_error": "In our tests on 28 metals, its plasma frequencies missed the measured ones by 13% in the median and were mostly too high, most of all in the magnets Fe and FeSn, at 1.7 and 2.6 times the measured."}, "notes": ["BoltzTraP2 interpolated the bands from 784 irreducible k-points. The sums over the Fermi surface are at 300 K, without spin–orbit coupling. The plasma frequency is Drude's, unscreened. All electrons are taken to have one mean free path λ, which isn't calculated. Correlations that make electrons heavier are left out."], "caution": "Some of these results are doubtful; see the notes after them.", "values": {"plasma_frequency_eV": 0.56, "rms_fermi_velocity_1e5_m_per_s": 1.19, "resistivity_times_mean_free_path_1e-16_ohm_m2": 225, "lowest_plasma_frequency_eV": 0.22, "highest_plasma_frequency_eV": 0.87, "resistivity_times_mean_free_path_along_best_axis_1e-16_ohm_m2": 111, "resistivity_times_mean_free_path_along_worst_axis_1e-16_ohm_m2": 952}, "structure": {"cell": {"a": 7.213, "b": 10.167, "c": 3.158}, "sites": [["Cd", "2a", 0, 0, 0], ["Pd", "4f", 0.25, 0.25, 0.5], ["Pt", "2b", 0.5, 0, 0], ["O", "4j", 0, 0.1636, 0.5], ["O", "8p", 0.2039, 0.3721, 0]], "relaxed_in": "r²SCAN", "starting_structure": "a calculated one from the Open Quantum Materials Database"}, "ground_state": {"method": "r²SCAN", "program": "dft", "energy_above_hull_meV_per_atom": 36, "magnetic_order": "none"}, "notes_on_the_results": {"notes": ["The plasma frequency is 0.87 eV along c, 0.38 along a and 0.22 along b, with a root mean square of 0.56. On their own k-mesh, these sums have 0.098 states per eV and atom at the Fermi level.", "The resistivity times λ is 111 × 10⁻¹⁶ Ω m² along c, 309 along a and 952 along b, with a harmonic mean of 225.", "In this method it has few carriers, whose number rests on a slight overlap of the bands, so these figures are only rough.", "The remaining notes are on the crystal's structure and ground state.", "The ground state's bands, in r²SCAN, touch or overlap only slightly, and that functional can close a real gap.", "Spin–orbit coupling takes the ground state's density of states at the Fermi level from 0.12 to 0.15 per eV per atom."]}, "run_times": {"this_property": ["r²SCAN single point with band energies (10 atoms, 384 k-points, bands at 120 k-points): 22 s on 4 vCPUs (Intel Xeon).", "r²SCAN single point with band energies, 4 runs (10 atoms, 384 k-points): from 9 s (bands at 300 k-points) to 17 s (bands at 784 k-points) on 16 vCPUs, summing to 46 s.", "BoltzTraP2, band interpolation and Boltzmann transport, 3 runs (10 atoms, 3 bands): from 3 s (120 irreducible k-points) to 5 s (784 irreducible k-points) on 4 vCPUs (AMD EPYC), summing to 11 s.", "Together these used 14 vCPU-minutes."]}}